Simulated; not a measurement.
{"formula": "Fe3Co", "space_group": "P4/mmm", "property": "magnetic moments under pressure", "method": {"name": "r²SCAN, from cells of slightly less and more volume with the shape and atoms relaxed, at 0 K", "program": "dft", "known_error": "In our tests of r²SCAN on three strongly magnetic metals, the net moment's fall with pressure was within 12% of the measured one in two of them, but three times too small in YFe₂, and in 29 crystals whose d ln m/d ln V was 1 or more, another meta-GGA found no magnetic order in half, and typically differed by a factor of two in the rest."}, "notes": ["The remaining notes are on the crystal's structure and ground state.", "r²SCAN puts the magnetic metals Cr, Fe and Co too low in energy beside many of their compounds, so one that has been made can seem unstable, most of all where that element is among its competing phases.", "r²SCAN can give a metal moments that are too large, or that the real one lacks, and can choose the wrong order."], "structure": {"cell": {"a": 4.022, "c": 2.834}, "sites": [["Fe", "1a", 0, 0, 0], ["Fe", "2e", 0, 0.5, 0.5], ["Co", "1c", 0.5, 0.5, 0]], "relaxed_in": "r²SCAN", "starting_structure": "a calculated one from the Materials Project"}, "values": {"log_moment_slope_with_log_volume": 0.47, "hydrostatic_bulk_modulus_GPa": 193}, "ground_state": {"method": "r²SCAN", "program": "dft", "energy_above_hull_meV_per_atom": 5, "magnetic_order": "ferromagnetic"}, "notes_on_the_results": {"notes": ["With 2% less and more volume (steps of 0.02 in ln V), and the shape and atoms relaxed, in the same magnetic order, the pressure changes by +4.06 and −3.67 GPa, which is a bulk modulus of 193 GPa. Each 1% of volume changes a by 0.34% and c by 0.32%.", "The integral of the spin density's size, which is 2.76 μB per atom, changes by −0.94% when squeezed and by +0.95% when stretched, so d ln m/d ln V is 0.47. The net moment changes by −0.066 and +0.068 μB per formula unit."]}, "run_times": {"this_property": ["r²SCAN relaxation in a fixed cell, 5 runs (4 atoms, 4,608 k-points, spin-polarised, 1 step): 9 to 12 s each on 16 vCPUs (AMD EPYC), summing to 53 s."]}}